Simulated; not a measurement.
{"formula": "TiBO3", "space_group": "C2/c", "property": "refractive index and optical absorption", "method": {"name": "r²SCAN+U by independent particles, moved to HSE06's gap, without excitons, local fields, phonons or spin–orbit coupling", "program": "dft", "known_error": "We have no test on magnets, and in our tests on 54 other crystals with direct gaps over 1.2 eV, it missed the refractive index measured below the gap by 3% on average."}, "notes": ["In a magnet one shift for all transitions is crude, and those within an ion's own shell, which colour many such crystals, are missing.", "The onsets share the error of HSE06's gap. In our tests on seven magnetic oxides of Ti or V, HSE06's gap was 0.9 to 2.2 eV wider than the measured one.", "The remaining notes are on the crystal's structure and ground state.", "r²SCAN+U can choose the wrong magnetic order, or give one to a crystal that really has none.", "A U can give moments to a compound with one d electron that really has none, as it does the metal SrVO₃, and VO₂, whose ions really pair.", "With a U, an order of the d orbitals can distort a crystal far more than it really does."], "caution": "The crystal's structure or ground state is in some doubt; see the notes after the results.", "structure": {"cell": {"a": 8.184, "b": 4.633, "c": 5.675, "beta": 118.16}, "sites": [["Ti", "4c", 0.25, 0.25, 0], ["B", "4e", 0, 0.2503, 0.25], ["O", "4e", 0, 0.5468, 0.25], ["O", "8f", 0.1458, 0.0997, 0.2514]], "relaxed_in": "r²SCAN+U (U = 1.4 eV on Ti)", "starting_structure": "a measured one from the Crystallography Open Database"}, "values": {"refractive_index_at_long_wavelengths": 1.94, "electronic_permittivity": 3.75, "refractive_index_at_589_nm": 1.99, "refractive_index_at_589_nm_by_polarisation": {"at 8° from c": 1.95, "nearly perpendicular to the bc plane": 2.0, "along b": 2.03}, "birefringence_at_long_wavelengths": 0.077, "birefringence_at_589_nm": 0.084, "abbe_number": null, "onset_of_direct_absorption_at_1_per_μm_eV": 2.88, "onset_above_band_gap_eV": 0.3, "onset_of_direct_absorption_at_10_per_μm_eV": 3.26, "direct_absorption_at_589_nm_per_μm": 0, "efficiency_of_an_ideal_solar_cell_0.5_μm_thick_by_direct_absorption_percent": 5.5}, "ground_state": {"method": "r²SCAN+U", "program": "dft", "energy_above_hull_meV_per_atom": 0, "magnetic_order": "ferromagnetic", "kind_of_order_is_decided_in_this_method": false}, "notes_on_the_results": {"notes": ["Every transition is moved up by 1.11 eV, which makes the least direct gap 2.74 eV, as in HSE06. The band gap in HSE06 is 2.57 eV, and without phonons nothing is absorbed between the two.", "The transition across r²SCAN+U's least direct gap, at Γ, is forbidden or nearly so: its Kane energy 2|p|²/m is under 0.01 eV. No transition at that point up to 3.0 eV higher has a mean Kane energy of 1 eV.", "Some polarisation reaches 1 per μm at 2.80 eV, and at 3.01 eV all of them do, a spread of 0.21 eV.", "Up to 10 eV, the mean ε₂, smoothed, has peaks of 1.3 at 3.3 eV, 0.71 at 5.1 eV and 4.6 at 9.1 eV.", "The mean index rises by 0.0601 from 656 to 486 nm, for an Abbe number of 16.5, which doesn't count, since the crystal absorbs at or near those wavelengths.", "Sunlight (AM1.5G) offers 5.3 mA/cm² above the band gap of 2.57 eV, of which a film 500 nm thick on a mirror, with no reflection at its front, absorbs 2.7. With only the radiative loss of a perfect absorber with that gap, a film's efficiency would be 5.5%.", "The remaining notes are on the crystal's structure and ground state.", "The crystal's relaxation began in space group R-3c with 10 atoms in the primitive cell, and didn't keep that symmetry.", "The magnetic order is undecided, since the lowest states are too close to rank with confidence.", "The gap depends on the order: in r²SCAN+U and on the same k-points, another state, with opposed spins and no net moment, has a gap that is 0.28 eV wider."]}, "run_times": {"this_property": ["HSE06 single point with band energies (10 atoms, 72 k-points, bands at 2 k-points, spin-polarised): 88 s on 16 vCPUs (AMD EPYC).", "r²SCAN+U single point with independent-particle optics, 2 runs (10 atoms, 400 k-points, spin-polarised): 16 s (1 k-point for the optics, 24 empty bands) and 1.9 min (35 empty bands) on 16 vCPUs (AMD EPYC).", "Together these used 58 vCPU-minutes."]}}